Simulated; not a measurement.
{"material": "an amorphous solid of 57.7% PbO, 19.4% Bi₂O₃, 22.9% SiO₂ by moles", "nominal_atomic_percent": {"Bi": 13.8, "O": 57.52, "Pb": 20.54, "Si": 8.14}, "how_its_cells_were_made": "The learned potential PET-MAD-S 1.6 cooled 6 melts of about 101 atoms (starting temperature 3900 to 4400 K) at 86 to 97 K/ps, with its pressure corrected to DFT's, to 45% of their starting temperature, and then to 300 K in a few ps. VASP, in r²SCAN+rVV10 without spin, then relaxed each glass's atoms and volume at 0 K. Springs kept the hot anions from pairing. So fast a quench leaves more disorder than a real glass has, and the composition may really crystallise or unmix.", "cell": "Number 4 of 6. One cell's values scatter about the glass's.", "atoms_in_the_cell": {"Bi": 14, "O": 60, "Pb": 21, "Si": 9}, "structure": {"method": "A learned potential's quench, last relaxed in r²SCAN+rVV10 by our DFT code.", "cubic_cell_side_angstrom": 12.692, "positions_angstrom": {"Bi": [[10.0, 10.81, 12.32], [3.22, 8.18, 7.39], [12.43, 10.23, 2.18], [5.3, 11.05, 6.53], [4.22, 5.84, 10.3], [2.13, 11.8, 8.38], [3.67, 9.59, 3.64], [9.48, 5.72, 6.95], [3.86, 0.56, 3.79], [6.21, 10.88, 0.71], [9.92, 11.3, 4.9], [5.65, 9.5, 10.01], [10.6, 4.57, 10.05], [0.92, 10.06, 5.59]], "O": [[7.14, 8.09, 9.42], [4.37, 5.88, 2.52], [5.66, 4.15, 12.67], [10.94, 12.57, 0.52], [9.06, 9.6, 8.45], [4.45, 10.03, 8.2], [9.62, 5.63, 11.56], [5.57, 1.42, 4.74], [9.64, 7.12, 8.89], [0.23, 3.55, 8.99], [1.5, 10.64, 12.41], [6.11, 3.62, 6.25], [12.29, 6.77, 10.69], [1.73, 9.67, 7.58], [5.55, 3.14, 10.17], [9.3, 12.19, 3.07], [11.42, 1.25, 8.94], [9.32, 8.75, 10.95], [3.9, 5.23, 8.29], [11.88, 9.83, 11.47], [11.57, 6.15, 7.22], [5.22, 11.92, 11.83], [11.92, 11.15, 3.99], [1.83, 7.64, 5.54], [2.23, 6.08, 10.99], [1.27, 6.99, 8.68], [4.79, 11.39, 3.84], [6.26, 3.74, 3.48], [4.56, 1.81, 12.22], [7.86, 11.46, 12.18], [8.39, 2.07, 4.58], [3.19, 0.34, 10.53], [10.73, 0.41, 5.46], [0.55, 8.64, 3.15], [11.89, 8.94, 5.96], [9.99, 4.1, 5.63], [9.24, 2.31, 1.94], [1.38, 1.27, 8.53], [10.06, 2.82, 11.29], [1.47, 8.67, 10.72], [4.29, 7.82, 9.71], [3.94, 3.42, 4.68], [0.79, 11.18, 9.9], [4.75, 6.37, 5.35], [0.44, 11.86, 6.85], [3.68, 10.17, 1.17], [6.01, 9.04, 12.5], [3.07, 12.65, 0.51], [4.16, 1.77, 8.08], [7.2, 2.07, 12.05], [10.1, 12.16, 10.68], [12.39, 2.34, 6.7], [1.57, 11.33, 2.25], [4.33, 9.38, 5.68], [6.98, 11.24, 8.87], [9.05, 11.89, 7.25], [9.15, 4.31, 8.44], [7.2, 10.1, 6.51], [2.99, 0.3, 5.63], [5.24, 8.53, 2.73]], "Pb": [[10.7, 7.42, 12.18], [11.75, 8.19, 8.29], [4.51, 3.78, 1.84], [4.3, 7.94, 0.68], [2.95, 5.62, 4.36], [12.49, 7.16, 4.68], [7.58, 0.99, 2.85], [0.2, 0.76, 5.18], [11.61, 1.2, 11.38], [0.86, 5.09, 7.45], [2.94, 2.48, 9.87], [10.94, 0.97, 2.4], [11.09, 11.68, 8.54], [6.27, 2.17, 8.21], [8.84, 3.99, 3.69], [6.16, 6.68, 3.62], [7.87, 0.25, 10.53], [8.63, 3.73, 0.14], [5.78, 5.72, 7.19], [2.79, 2.4, 6.52], [9.54, 2.06, 6.6]], "Si": [[8.74, 8.33, 9.49], [1.15, 7.1, 10.33], [4.01, 0.3, 11.9], [5.8, 2.82, 11.74], [12.65, 2.09, 8.28], [5.55, 3.08, 4.81], [8.06, 10.71, 7.77], [2.46, 11.19, 0.88], [0.71, 10.07, 11.09]]}}, "density": {"method": "The volume that VASP's r²SCAN+rVV10 gave after the learned potential's quench.", "known_error": "It was 4% from the measured density (root mean square) in 45 oxide glasses and dense films.", "caution": "Some of these results are doubtful; see the notes after them.", "g_per_cm3": 6.89, "notes_on_the_results": {"caution": ["In this cell, 9.5% of the volume lies over 2.2 Å from any atom, where another cell of this glass has 3%. Such holes can put the density, the conductivity and the dielectric constants far under a dense film's."]}}, "thermal_conductivity": {"method": "Calculated by the harmonic theory of Allen and Feldman, in r²SCAN+rVV10 without spin, by our plane-wave PAW DFT code. That relaxed the cell's atoms again at its volume, to 0.003 eV/Å, and found its force constants by perturbation theory, at 500 eV and Γ. They were interpolated to 4×4×4 wavevectors, with the long-ranged forces of the Born charges. A mode's diffusivity sums its couplings to the others by the heat flux, and we gave that sum's delta function a Gaussian's standard deviation of 0.78 meV, which is four spacings of the lower half of the modes. The modes have Bose–Einstein statistics, and the structure is frozen at every temperature. Anharmonicity, the long free paths of sound waves, any electrons' heat and a film's interfaces are left out.", "known_error": "It usually reads low, and it failed its check on films. For about 55 bulk oxide glasses at room temperature, it gave a median 0.8 of the measured value, and 0.65 to 1.1 for eight in ten. About a quarter of those were measured as diffusivities, which we multiplied by our own heat capacities. For 19 oxide and nitride films the median was 0.8 too, but that range was 0.5 to 1.6, and it predicted the changes between one laboratory's films no better than assuming none. In–Zn and In–Ga–Zn oxides read 0.45 to 0.75, and no oxide of Hf or Zr could be checked. Other temperatures are nearly unchecked, and the cold values can be much lower still, as Si₃N₄'s was at 100 K.", "at_300_k_w_per_m_k": 0.317, "along_x_y_and_z_at_300_k_w_per_m_k": [0.314, 0.318, 0.319], "by_temperature_w_per_m_k": {"100 K": 0.199, "150 K": 0.246, "200 K": 0.278, "250 K": 0.301, "300 K": 0.317, "400 K": 0.337, "500 K": 0.348, "600 K": 0.354}}, "dielectric_response": {"method": "Perturbation theory in r²SCAN+rVV10 by our DFT code, on a shifted 2×2×2 mesh, with the ions' part from the harmonic modes at Γ. One soft mode can dominate that part in a cell.", "known_error": "These weren't themselves checked against measurements. In 356 oxide cells both constants were a median 2% above those of a method in VASP, whose static constant erred by about 25% against measured oxides. That one was 1.6 to 1.8 times too high for five of nine films with much La or Zr, and only 0.4 to 0.6 of the four highest measured constants, those of Nb₂O₅, SrTa₂O₆, LaLuO₃ and a bismuth borate.", "electronic_dielectric_constant": 4.14, "static_dielectric_constant": 17.4, "mean_born_charges_e": {"Bi": 3.53, "O": -2.27, "Pb": 2.68, "Si": 3.37}}, "run_times": ["r²SCAN+rVV10 relaxation, perturbation theory with a field and Allen–Feldman sums in our DFT code (104 atoms): 1,953 s on 16 vCPUs (AMD EPYC)."]}